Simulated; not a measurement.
{"formula": "Mg2ZnO3", "space_group": "P-3m1", "property": "point defect", "of": {"defect": "Mg on Zn's site"}, "method": {"name": "HSE06 supercell at one k-point, with the atoms held where r²SCAN left them after a search in PBEsol, and corrected for its size", "program": "VASP 6.6.1, with our DFT code for the band gap and the permittivities, and pydefect 0.10.1 for the correction", "known_error": "This sort of defect wasn't checked systematically, but donors' levels deeper than 0.1 eV were 0.3 eV from measured ones on average, and anion vacancies' 0.5 eV."}, "notes": ["Charges from +2 to −2 were calculated, in a supercell of 96 atoms whose images lie 10.4 Å apart. There, at one mean-value k-point, away from Γ, VASP relaxed 15 defect structures with PBEsol, and then, with r²SCAN, the best at each charge that the defect held. A relaxation stops, often at its first step in the second functional, once it is predicted to gain under 4 meV more in the first or 8 meV in the second, and that gain is counted. One that runs out of steps may have up to 50 meV left. The size correction (after Kumagai and Oba) uses a static permittivity of 12.3 to 14.2 by axis.", "An electron that might trap itself beside it wasn't sought.", "The remaining notes are on the crystal's structure and ground state.", "The gap in r²SCAN is typically 20 to 30% too narrow, by our tests."], "caution": "Some of these results are doubtful; see the notes after them.", "values": {"stable_charges": null, "transition_levels": null}, "structure": {"cell": {"a": 2.991, "c": 7.307}, "sites": [["Mg", "2d", "1/3", "2/3", 0.3341], ["Zn", "1a", 0, 0, 0], ["O", "1b", 0, 0, 0.5], ["O", "2d", "1/3", "2/3", 0.8283]], "relaxed_in": "r²SCAN", "starting_structure": "a calculated one from the Materials Project"}, "ground_state": {"method": "r²SCAN", "program": "our DFT code", "energy_above_hull_meV_per_atom": 34, "magnetic_order": "none"}, "notes_on_the_results": {"notes": ["VASP then ran HSE06 on two of the defect's structures and on the perfect cell, with the atoms held. Those are the states that were stable in r²SCAN or might become so, and the hybrid hasn't tested any other charge. The valence-band top is the perfect cell's highest level, moved by r²SCAN's step from its k-point to the true top, and the gap of 5.0 eV is HSE06's by our DFT code.", "Its levels in HSE06 aren't settled, since the study in r²SCAN, with self-interaction taken out, traps a hole on it, and the hybrid binds it less than that study does, and by under 0.6 eV if at all, on a structure from that study.", "Counting from the valence-band top, the study from r²SCAN's energies, in the same gap, has (+1/0) at 0.53 eV. That study's energy at a charge of +1 isn't plain r²SCAN's, whose self-interaction tends to spread a carrier. The trapped hole's energy is taken from its orbital, as calculated in the same structure without that carrier. Not all of that study's levels are settled.", "These further numbers aren't settled. By HSE06's own states, at +1 and 0, (+1/0) lies 0.12 eV inside the valence band, and the charge is 0 throughout the gap. The energy of so spread a hole depends on the cell. At its one k-point, the perfect crystal's highest filled level lies 0.10 eV below the valence-band top, and the hole gains up to 0.14 eV by exchange with itself.", "The remaining notes are on the crystal's structure and ground state.", "Learned potentials relaxed some other structures of this formula and put them higher, and DFT didn't calculate them, so one may still be lower."]}, "run_times": {"this_property": ["Our DFT code, r²SCAN single point (6 atoms, 243 k-points): 3 s on 4 vCPUs (AMD EPYC 9R45).", "Our DFT code, HSE06 single point with band energies (6 atoms, 147 k-points, bands at 3 k-points): 15 s on 16 vCPUs (AMD EPYC).", "Our DFT code, r²SCAN single point with band energies (6 atoms, 400 k-points, bands at 4 k-points): 3 s on 4 vCPUs (AMD EPYC 9R45).", "Our DFT code, r²SCAN DFPT Γ-point phonons, permittivity and Born charges with their ground state (6 atoms, 243 k-points, further k-points of its own for the field's response): 12 s on 4 vCPUs (AMD EPYC 9R45).", "pydefect, finite-size charge corrections, 17 runs: 2 to 3 s each on 4 vCPUs (AMD EPYC), summing to 42 s.", "Its runs, timed or not, include those on the perfect crystal, and the semilocal search for the defect's structures."]}}